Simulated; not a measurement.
{"formula": "Mg2SnO4", "space_group": "P4_122", "property": "surface energy and band edges", "of": {"face": "(1 0 0)", "termination": "half a plane of O, with half a plane of Mg at 0.08 Å, half a plane of O at 0.16 Å and MgSn at 1.51 Å beneath it as cut"}, "method": {"name": "r²SCAN on a slab, with HSE06 for the band edges that are marked so", "program": "dft", "known_error": "In our tests on ten faces, ionisation energies were on average 0.4 eV off in HSE06 and 0.8 in r²SCAN, and up to 1.1 and 1.7 too low (MgO), and seven faces' affinities 0.3 and 0.4 eV off on average, and up to 0.9 and 1.2; the surface energy is untested."}, "notes": ["The band edges are the crystal's own, and leave out the face's states in the gap.", "The cut isn't flat, but goes round some atoms.", "The cut breaks 15.2 Mg–O (1.98 to 2.17 Å) and 3.8 Sn–O (2.03 Å) bonds per nm², for the two new faces together.", "The slab is bare and stoichiometric. A learned potential (PET-OMat) chose its cut and starting positions, from which r²SCAN relaxed it, with its middle held. A reconstruction may have been missed.", "The values leave out spin–orbit coupling.", "The remaining notes are on the crystal's structure and ground state.", "The gap in r²SCAN is typically 20 to 30% too narrow, by our tests."], "caution": "Some of these results are doubtful; see the notes after them.", "values": {"surface_energy_J_per_m2": 1.87, "ionisation_energy_eV": 6.8, "electron_affinity_eV": 3.03, "ionisation_energy_hse06_eV": 7.51, "electron_affinity_hse06_eV": 2.76, "gap_at_face_eV": 2.07, "filled_surface_states_above_valence_top_eV": 1.24, "empty_surface_states_below_conduction_bottom_eV": 0.46, "tensile_surface_stress_averaged_over_directions_N_per_m": 0.3, "outer_atoms_move_out_from_slab_middle_A": {"O": -0.45}}, "structure": {"cell": {"a": 6.113, "c": 8.635}, "sites": [["Mg", "4a", 0, 0.2326, 0], ["Mg", "4c", 0.251, 0.251, 0.375], ["Sn", "4b", 0.5, 0.2343, 0], ["O", "8d", 0.0132, 0.2532, 0.7578], ["O", "8d", 0.2552, 0.4782, 0.9905]], "relaxed_in": "r²SCAN", "starting_structure": "a calculated one from the Alexandria database", "slab": {"atoms": 84, "thickness_A": 18.3, "surface_cell": {"a": 6.11, "b": 8.63, "gamma": 90.0}}}, "ground_state": {"method": "r²SCAN", "program": "dft", "energy_above_hull_meV_per_atom": 0, "magnetic_order": "none"}, "notes_on_the_results": {"notes": ["Relaxing forms new Mg–O bonds of 2.04 Å in place of severed ones.", "It moves O atoms by up to 1.3 Å, so the values are of a face that has rearranged, and may no longer end as it was cut.", "Another cut of this face gives 1.82 J/m²."]}, "run_times": {"this_property": ["The learned potential PET-OMat, first guess at the structure, which DFT may not use (28 atoms): 12 s on 4 vCPUs (AMD EPYC).", "The learned potential PET-OMat, screening and relaxations of candidate slabs, 4 runs: from 2.4 min (at most 128 atoms, 1 face) to 11 min (at most 128 atoms, 11 faces) on 16 vCPUs (AMD EPYC), summing to 19 min.", "r²SCAN relaxation in a fixed cell, 8 runs (cell with vacuum): from 25 s (56 atoms, 6 k-points, 5 steps) to 80 s (168 atoms, 4 k-points, 4 steps) on 16 vCPUs (AMD EPYC), summing to 5.8 min.", "r²SCAN single point, 10 runs (cell with vacuum): from 18 s (84 atoms, 4 k-points) to 1.8 min (168 atoms, 9 k-points) on 16 vCPUs (AMD EPYC), summing to 6.9 min.", "r²SCAN single point, 5 runs: from 15 s (28 atoms, 48 k-points) to 29 s (56 atoms, 4 k-points, cell with vacuum) on 4 vCPUs (AMD EPYC), summing to 1.8 min.", "r²SCAN single point with band energies, 4 runs (bands at 16 k-points, cell with vacuum): from 73 s (84 atoms, 12 k-points) to 3.8 min (168 atoms, 9 k-points) on 16 vCPUs (AMD EPYC), summing to 9.1 min.", "r²SCAN single point with band energies, 2 runs (28 atoms, bands at 1 k-point): 12 s (3×3×3 k-mesh) and 13 s (32 k-points) on 4 vCPUs (AMD EPYC).", "HSE06 single point with band energies (28 atoms, 3×3×3 k-mesh, bands at 1 k-point): 31 s on 16 vCPUs (AMD EPYC).", "HSE06 single point, 4 runs (4 k-points, cell with vacuum): from 47 s (56 atoms) to 3.1 min (112 atoms) on 16 vCPUs (AMD EPYC), summing to 7.0 min.", "Together these used 13 vCPU-hours.", "These runs were for 4 cuts of its faces together."]}}